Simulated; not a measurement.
{"formula": "SrCa5Mn4Ga2O16", "space_group": "Pm", "property": "relaxed structure and formation energy", "method": {"name": "r²SCAN+U (U = 1.7 eV on Mn)", "program": "dft", "known_error": "On oxides and halides with a U in our tests, it missed measured formation enthalpies by 0.03 eV per atom and volumes by 1% on average. Its competing phases and elements may have used one too. Put on one zero, their energies agreed within 0.13 meV per atom in nine of ten, but about one magnetic run in fifty ended in another state."}, "notes": ["A learned potential took the relaxation's first steps, and DFT finished it. No distortion of lower symmetry was looked for, except any that an order of spins or orbitals brings, so the crystal may be unstable against one.", "The hull is built from a list of measured and predicted phases of these elements, in the same method. Most of those were relaxed by a learned potential and then loosely by DFT, which in a few left the potential's cell as it was.", "The energies of the metals with a U, and of O₂, F₂ and Cl₂, each have a shift that is fitted to measured formation enthalpies.", "The states at the Fermi level are averaged over about 0.1 eV.", "A label such as Ca1 counts that element's sites, in the structure's order.", "Our list of phases has no other structure of this formula, so none was compared.", "The relaxed crystal is itself among the listed phases, one from the Materials Project.", "r²SCAN+U can choose the wrong magnetic order, or give one to a crystal that really has none."], "caution": "Some of these results are doubtful; see the notes after them.", "structure": {"cell": {"a": 5.369, "b": 11.017, "c": 5.535, "beta": 89.95}, "sites": [["Sr", "1a", 0.0028, 0, -0.0003], ["Ca", "1a", 0.4977, 0, 0.4859], ["Ca", "2c", 0.0189, 0.31, 0.0257], ["Ca", "2c", 0.5174, 0.3088, 0.4684], ["Mn", "2c", 0.0054, 0.1714, 0.502], ["Mn", "2c", 0.5061, 0.1713, 0.9897], ["Ga", "1b", 0.0587, 0.5, 0.5702], ["Ga", "1b", 0.5587, 0.5, 0.922], ["O", "1a", 0.0077, 0, 0.5496], ["O", "1a", 0.5049, 0, 0.9233], ["O", "1b", 0.407, 0.5, 0.6173], ["O", "1b", 0.9073, 0.5, 0.8756], ["O", "2c", 0.2581, 0.1564, 0.249], ["O", "2c", 0.2597, 0.1975, 0.7408], ["O", "2c", 0.4792, 0.356, 0.0645], ["O", "2c", 0.7498, 0.1556, 0.2514], ["O", "2c", 0.7616, 0.1983, 0.755], ["O", "2c", 0.9792, 0.3561, 0.428]], "relaxed_in": "r²SCAN+U (U = 1.7 eV on Mn)", "before_relaxation": {"source": "a calculated one from the Materials Project", "space_group": "Pm", "cell": {"a": 5.454, "b": 11.129, "c": 5.632, "beta": 90.05}, "sites": [["Sr", "1a", 0, 0, 0], ["Ca", "1a", 0.4904, 0, 0.4827], ["Ca", "2c", 0.0195, 0.3106, 0.0268], ["Ca", "2c", 0.5174, 0.3087, 0.4667], ["Mn", "2c", 0.0041, 0.172, 0.5027], ["Mn", "2c", 0.5051, 0.1718, 0.9886], ["Ga", "1b", 0.0644, 0.5, 0.571], ["Ga", "1b", 0.565, 0.5, 0.9198], ["O", "1a", 0.0152, 0, 0.5572], ["O", "1a", 0.5031, 0, 0.9137], ["O", "1b", 0.4141, 0.5, 0.6155], ["O", "1b", 0.9148, 0.5, 0.8758], ["O", "2c", 0.2553, 0.1558, 0.2468], ["O", "2c", 0.2587, 0.2018, 0.7408], ["O", "2c", 0.4846, 0.3569, 0.0672], ["O", "2c", 0.7458, 0.1529, 0.2543], ["O", "2c", 0.7616, 0.2012, 0.7559], ["O", "2c", 0.9827, 0.357, 0.4245]]}}, "values": {"formation_energy_eV_per_atom": -2.643, "energy_above_hull_meV_per_atom": 2, "band_gap_eV": 0.0, "states_at_fermi_level_per_eV_per_atom": 0.1, "unenhanced_sommerfeld_coefficient_mJ_per_K2_per_mol_of_atoms": 0.23, "density_g_per_cm3": 4.58, "volume_Å3_per_atom": 11.69, "magnetic_order": "ferromagnetic", "kind_of_order_is_decided_in_this_method": false, "net_moment_μB_per_formula_unit": 14.0, "dimensions_of_bonding": 3, "is_polar": true, "nearest_neighbours_Å": {"Ga–O": 1.82, "Mn–O": 1.91, "Ca–O": 2.29, "Sr–O": 2.49}, "neighbours": {"Sr": "12 O at 2.49 to 3.04 Å [distorted SrO₁₂ cuboctahedron]", "Ca1": "11 O at 2.42 to 3.00 Å [1 more O at 3.11 Å]", "Ca2 and Ca3": "8 O (7 at 2.29 to 2.56 and 1 at 2.94 to 2.95 Å) [1 more O at 3.35 Å]", "Mn1 and Mn2": "6 O at 1.91 to 2.08 Å [MnO₆ octahedron, angles 84 to 94°]", "Ga1 and Ga2": "4 O at 1.82 to 1.89 Å [GaO₄ tetrahedron, angles 107 to 121°]", "O1": "2 Mn at 1.91 Å (164° apart), 2 Sr at 2.49 and 3.04 Å and 2 Ca at 2.65 and 2.76 Å", "O2": "2 Mn at 1.92 Å (158° apart), 1 Ca at 2.42 Å and 2 Sr at 2.71 and 2.73 Å", "O3 and O4": "2 Ga at 1.87 to 1.89 Å (123 to 124° apart) and 2 Ca at 2.33 to 2.34 Å", "O5 and O8": "2 Mn at 1.96 Å (170° apart), 3 Ca at 2.42 to 2.56 Å and 1 Sr at 2.59 to 2.60 Å", "O6 and O9": "2 Mn at 1.91 to 1.94 Å (162 to 163° apart), 3 Ca (2 at 2.38 to 2.39 and 1 at 2.89 to 3.00 Å) and 1 Sr at 2.88 to 2.95 Å", "O7 and O10": "1 Ga at 1.82 Å, 1 Mn at 2.08 Å and 3 Ca (2 at 2.29 to 2.54 and 1 at 2.94 to 2.95 Å)"}, "shortest_distances_of_other_pairs_Å": {"Ca–Mn": 3.03, "Sr–Mn": 3.27, "Ca–Ga": 3.28, "Ga–Ga": 3.32, "Ca–Ca": 3.4, "Sr–Ca": 3.42, "Mn–Ga": 3.65, "Mn–Mn": 3.78}, "lowest_mixture_of_other_formulas": [{"formula": "Ca2MnO4", "space_group": "I4_1/acd", "share_of_atoms": 0.5, "formation_energy_eV_per_atom": -2.784, "structure_is_from": "the Materials Project"}, {"formula": "CaMn2O4", "space_group": "Pbcm", "share_of_atoms": 0.25, "formation_energy_eV_per_atom": -2.469}, {"formula": "SrGa2O4", "space_group": "P2_1/c", "share_of_atoms": 0.25, "formation_energy_eV_per_atom": -2.545, "structure_is_from": "the Materials Project"}], "energy_above_that_mixture_meV_per_atom": 2}, "notes_on_the_results": {"notes": ["Through its 12 O, Sr shares faces with 6 Ca and 8 Mn, and corners with 4 Sr and 8 Ca. Through its 11 O, Ca1 shares faces with 4 Sr, 2 Ca and 6 Mn, edges with 2 Mn, and corners with 10 Ca. Through its 8 O, Ca2 shares faces with 1 Sr, 2 Ca and 3 Mn, edges with 1 Mn and 1 Ga, and corners with 9 Ca and 3 Ga. Through its 8 O, Ca3 shares faces with 3 Ca and 3 Mn, edges with 1 Mn and 1 Ga, and corners with 4 Sr, 5 Ca and 3 Ga. Through its 6 O, Mn1 shares faces with 2 Sr and 5 Ca, an edge with 1 Ca, and corners with 5 Mn (Mn–O–Mn 162 to 170°) and 1 Ga. Through its 6 O, Mn2 shares faces with 2 Sr and 4 Ca, edges with 2 Ca, and corners with 5 Mn (Mn–O–Mn 158 to 170°) and 1 Ga. Through its 4 O, each Ga shares edges with 2 Ca, and corners with 6 Ca, 2 Mn and 2 Ga (Ga–O–Ga 123 to 124°).", "The formation energy is relative to fcc Sr (ferromagnetic in r²SCAN, unlike the real metal; the moments lower that metal by about 8 meV per Sr atom), fcc Ca, Mn's fitted energy, α-Ga and O₂'s fitted energy.", "The magnetic order is undecided, since the lowest states are too close to rank with confidence.", "Occupations of the d shells' natural orbitals, out of 1 for each spin, with U = 1.7 eV on Mn: Mn1, majority 1.00, 0.99 × 2, 0.66, 0.62 and minority 0.24, 0.22, 0.11, 0.10 × 2; Mn2, majority 1.00, 0.99 × 2, 0.65, 0.62 and minority 0.24, 0.22, 0.11, 0.10 × 2.", "The electrons with a U may settle in several states, and this is the lowest that a search found in this cell.", "The crystal comes out as a metal with its U, which suits insulators: a U favours moments, and an order of charges or orbitals that would open a gap can be missed."]}, "run_times": {"relaxation_and_ground_state": ["The learned potential PET-OMat, first guess at the structure, which DFT may not use (28 atoms): 11 s on 4 vCPUs (AMD EPYC).", "r²SCAN+U single point, 8 runs (28 atoms, spin-polarised): from 32 s (16 k-points, light settings) to 60 s (24 k-points) on 4 vCPUs (AMD EPYC), summing to 5.4 min.", "r²SCAN+U single point, 43 runs (spin-polarised): from 30 s (28 atoms, 64 k-points, light settings) to 6.3 min (56 atoms, 160 k-points) on 16 vCPUs, summing to 49 min.", "r²SCAN+U search for the lowest filling of the orbitals, 2 runs (28 atoms, 8 k-points, spin-polarised, light settings): 30 s to 3.2 min each on 4 vCPUs (AMD EPYC).", "r²SCAN+U relaxation, 8 runs (spin-polarised): from 2.4 min (28 atoms, 128 k-points, 7 steps) to 8.1 min (56 atoms, 160 k-points, 6 steps) on 16 vCPUs (AMD EPYC), summing to 37 min.", "r²SCAN+U single point with band energies, 2 runs (28 atoms, 320 k-points, spin-polarised): 1.9 min (bands at 17 k-points) and 4.5 min (bands at 237 k-points) on 16 vCPUs (AMD EPYC).", "Together these used 25 vCPU-hours."]}}